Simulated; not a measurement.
{"material": "amorphous Zr₅₀Ti₃₃Bi₁₇ oxide", "nominal_atomic_percent": {"Bi": 5.83, "O": 65.69, "Ti": 11.32, "Zr": 17.15}, "how_its_cells_were_made": "The learned potential PET-MAD-S 1.6 cooled 6 melts of about 100 atoms (starting temperature 3500 to 4200 K) at 78 to 250 K/ps, with its pressure corrected to DFT's, to 45% of their starting temperature, and then to 300 K in a few ps. VASP, in r²SCAN+rVV10 without spin, then relaxed each glass's atoms and volume at 0 K. Springs kept the hot anions from pairing. So fast a quench leaves more disorder than a real glass has, and the composition may really crystallise or unmix.", "cell": "Number 6 of 6. One cell's values scatter about the glass's.", "atoms_in_the_cell": {"Bi": 6, "O": 65, "Ti": 11, "Zr": 17}, "structure": {"method": "A learned potential's quench, last relaxed in r²SCAN+rVV10 by our DFT code.", "cubic_cell_side_angstrom": 10.701, "positions_angstrom": {"Bi": [[2.4, 3.68, 4.42], [0.08, 9.34, 2.42], [8.13, 8.16, 4.68], [7.22, 10.02, 7.86], [7.81, 6.26, 7.68], [2.77, 0.01, 3.96]], "O": [[3.64, 8.47, 8.95], [5.4, 5.67, 0.52], [6.39, 8.01, 1.24], [3.03, 4.59, 10.45], [9.25, 10.63, 4.13], [9.32, 1.53, 1.34], [4.32, 2.51, 4.27], [4.38, 6.0, 8.91], [6.0, 4.16, 2.84], [10.22, 7.7, 1.2], [1.63, 7.36, 7.43], [6.56, 1.92, 3.5], [5.95, 1.41, 8.73], [8.35, 1.35, 9.24], [4.17, 0.7, 2.39], [4.78, 4.9, 5.38], [0.05, 0.26, 8.5], [9.25, 2.49, 3.86], [0.56, 0.26, 5.73], [6.43, 0.45, 1.35], [8.69, 9.78, 1.06], [10.68, 5.37, 6.12], [7.2, 8.12, 6.63], [1.11, 8.1, 9.74], [7.52, 3.98, 9.85], [1.07, 2.39, 0.44], [4.42, 9.44, 0.58], [6.3, 7.04, 4.12], [9.18, 6.35, 9.62], [0.62, 5.05, 9.19], [2.44, 8.48, 5.36], [4.45, 9.13, 4.03], [0.1, 7.42, 3.85], [2.95, 1.52, 6.47], [1.4, 2.59, 8.35], [5.98, 2.22, 6.38], [6.17, 4.64, 7.77], [8.54, 1.27, 6.58], [9.06, 9.14, 9.18], [4.72, 10.26, 7.1], [2.03, 9.97, 7.6], [1.46, 5.83, 1.79], [2.32, 6.05, 4.72], [10.14, 8.15, 6.38], [1.42, 1.82, 3.35], [7.09, 9.71, 3.5], [6.89, 7.14, 9.33], [2.48, 4.92, 7.36], [2.26, 9.31, 2.24], [0.14, 2.82, 6.09], [0.68, 10.34, 0.47], [4.14, 3.15, 8.39], [4.81, 2.62, 0.36], [8.0, 3.87, 5.89], [9.94, 4.35, 1.0], [8.76, 5.54, 3.96], [3.2, 0.62, 9.98], [0.29, 4.32, 3.52], [6.22, 9.56, 9.64], [3.15, 7.18, 0.27], [4.37, 7.14, 6.64], [4.26, 6.5, 2.66], [9.46, 3.78, 8.21], [3.31, 3.81, 2.38], [8.21, 6.28, 1.51]], "Ti": [[9.63, 4.28, 4.94], [9.37, 4.62, 9.96], [4.59, 1.58, 7.32], [4.29, 5.26, 7.16], [9.77, 1.29, 5.28], [4.82, 2.49, 2.51], [3.48, 8.89, 7.17], [1.28, 1.0, 7.22], [3.12, 5.56, 1.45], [0.62, 4.14, 7.54], [1.02, 7.18, 5.51]], "Zr": [[2.6, 2.64, 10.01], [5.46, 9.54, 2.39], [8.34, 7.94, 0.2], [0.23, 8.89, 8.05], [5.24, 0.55, 10.45], [8.0, 0.78, 2.73], [7.69, 2.69, 7.86], [2.22, 6.38, 9.2], [5.12, 7.67, 10.2], [9.62, 0.31, 10.3], [0.07, 2.71, 2.12], [6.25, 3.52, 4.82], [4.06, 7.17, 4.58], [6.39, 6.05, 2.34], [2.4, 9.37, 0.08], [10.16, 6.0, 2.37], [5.44, 4.25, 9.81]]}}, "density": {"method": "The volume that VASP's r²SCAN+rVV10 gave after the learned potential's quench.", "known_error": "It was 4% from the measured density (root mean square) in 45 oxide glasses and dense films.", "g_per_cm3": 5.92}, "thermal_conductivity": {"method": "Calculated by the harmonic theory of Allen and Feldman, in r²SCAN+rVV10 without spin, by our plane-wave PAW DFT code. That relaxed the cell's atoms again at its volume, to 0.003 eV/Å, and found its force constants by perturbation theory, at 500 eV and Γ. They were interpolated to 4×4×4 wavevectors, with the long-ranged forces of the Born charges. A mode's diffusivity sums its couplings to the others by the heat flux, and we gave that sum's delta function a Gaussian's standard deviation of 1.1 meV, which is four spacings of the lower half of the modes. The modes have Bose–Einstein statistics, and the structure is frozen at every temperature. Anharmonicity, the long free paths of sound waves, any electrons' heat and a film's interfaces are left out.", "known_error": "It usually reads low, and it failed its check on films. For about 55 bulk oxide glasses at room temperature, it gave a median 0.8 of the measured value, and 0.65 to 1.1 for eight in ten. About a quarter of those were measured as diffusivities, which we multiplied by our own heat capacities. For 19 oxide and nitride films the median was 0.8 too, but that range was 0.5 to 1.6, and it predicted the changes between one laboratory's films no better than assuming none. In–Zn and In–Ga–Zn oxides read 0.45 to 0.75, and no oxide of Hf or Zr could be checked. Other temperatures are nearly unchecked, and the cold values can be much lower still, as Si₃N₄'s was at 100 K.", "at_300_k_w_per_m_k": 1.01, "along_x_y_and_z_at_300_k_w_per_m_k": [1.03, 0.986, 1.02], "by_temperature_w_per_m_k": {"100 K": 0.457, "150 K": 0.671, "200 K": 0.826, "250 K": 0.936, "300 K": 1.01, "400 K": 1.11, "500 K": 1.16, "600 K": 1.19}}, "dielectric_response": {"method": "Perturbation theory in r²SCAN+rVV10 by our DFT code, on a shifted 2×2×2 mesh, with the ions' part from the harmonic modes at Γ. One soft mode can dominate that part in a cell.", "known_error": "These weren't themselves checked against measurements. In 356 oxide cells both constants were a median 2% above those of a method in VASP, whose static constant erred by about 25% against measured oxides. That one was 1.6 to 1.8 times too high for five of nine films with much La or Zr, and only 0.4 to 0.6 of the four highest measured constants, those of Nb₂O₅, SrTa₂O₆, LaLuO₃ and a bismuth borate.", "electronic_dielectric_constant": 5.39, "static_dielectric_constant": 41.9, "mean_born_charges_e": {"Bi": 4.44, "O": -2.7, "Ti": 5.22, "Zr": 5.4}}, "notes_on_the_results": {"remarks": ["1 of the 6 melts showed Bragg peaks at first, and ended amorphous only when cooled again, faster."]}, "run_times": ["r²SCAN+rVV10 relaxation, perturbation theory with a field and Allen–Feldman sums in our DFT code (99 atoms): 546 s on 16 vCPUs (AMD EPYC)."]}